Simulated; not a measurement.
{"formula": "La2Ni3OsSi4", "space_group": "P-4m2", "property": "optical response and colour of a metal", "method": {"name": "r²SCAN", "program": "dft", "known_error": "In our tests on 21 metals, its reflectance near 633 nm missed the measured one by 4 percentage points in the median, but by 19 to 28 in copper, TiN and AuAl₂, and in an earlier test by 38 in VN."}, "notes": ["The spectrum is that of independent particles, without local fields or spin–orbit coupling. The free electrons' damping isn't calculated, but taken as 0.1 eV. The transitions between bands are smeared by 0.1 eV, and their lifetimes, which would smooth peaks and dips, are left out.", "A reflectance is a flat surface's at normal incidence, and the colour is that of its mirror reflection in daylight. They and ε are means over polarisations. The film is free-standing and has that mean ε, and the sunlight is AM1.5G. The sphere is far smaller than the wavelength, and a value for a range is a mean over photon energy.", "r²SCAN misplaces the f levels of La, so the transitions from or to them are unreliable.", "The lowest plasmon is taken as the first energy at which ε₁ rises through zero with an ε₂ under 2, or under 5 if that zero is sharp. The strongest peak of energy loss can lie far higher. Over 8 eV ε₁ often grazes zero, so the plasmon can be many eV wide, and another zero could have counted. Its energy hasn't been tested against measurement."], "values": {"unscreened_plasma_energy_of_free_electrons_eV": 3.57, "least_unscreened_plasma_energy_over_polarisations_eV": 1.6, "polarisation_of_plasmon_and_onset": "across c", "lowest_plasmon_eV": 15.89, "interband_onset_eV": null, "reflectance_percent": {"450 nm": 47, "550 nm": 49, "633 nm": 49, "650 nm": 49}, "permittivity_at_633_nm": {"ε1": 2.1, "ε2": 17}, "interband_ε2": {"0.5 eV": 50, "0.75 eV": 43, "1 eV": 33, "1.25 eV": 26, "1.5 eV": 19, "2 eV": 17, "3 eV": 11, "5 eV": 10}, "colour_CIELAB": {"L*": 76, "a*": -2, "b*": 2, "C*": 3}, "sunlight_absorbed_by_an_opaque_piece_percent": 46, "daylight_through_a_10_nm_film_percent": 26, "width_of_hyperbolic_range_eV": 0.0, "absorption_of_a_small_sphere_in_water_um2_per_um3": {"400 to 700 nm": 17, "700 to 1350 nm": 6.2}, "mean_interband_ε2_from_800_to_2500_nm": 33}, "structure": {"cell": {"a": 4.066, "c": 9.924}, "sites": [["La", "2g", 0, 0.5, 0.2606], ["Ni", "1a", 0, 0, 0], ["Ni", "2g", 0, 0.5, 0.6198], ["Os", "1b", 0.5, 0.5, 0], ["Si", "1c", 0.5, 0.5, 0.5], ["Si", "1d", 0, 0, 0.5], ["Si", "2g", 0, 0.5, 0.8725]], "relaxed_in": "r²SCAN", "starting_structure": "a calculated one from the Alexandria database"}, "ground_state": {"method": "r²SCAN", "program": "dft", "energy_above_hull_meV_per_atom": 0, "magnetic_order": "none"}, "notes_on_the_results": {"notes": ["The free electrons' plasma energy is 3.57 eV (4.2 across c and 1.6 along c). The plasmon is given for light polarised across c, where the crystal conducts best. That polarisation's ε₁ first rises through zero at 1.45 eV, but with an ε₂ of 22 that is too damped to count as a plasmon. The lowest zero that is sharp, or has little loss, is the plasmon at 15.89 eV.", "Up to 8 eV, the mean ε₂ of the transitions between bands has a local peak of 10 at 5.0 eV. For light polarised across c, the ε₂ of the transitions between bands is already over 1 at 0.3 eV, the lowest energy that is looked at, so no onset is given. A clear window, in which it stays under 1 just above the plasmon, is looked for only where the plasmon lies under 5 eV.", "At 633 nm, depending on the polarisation, it reflects 52% across c and 42% along c, a contrast of 10 points.", "Between 0.5 and 5 eV, a small sphere of it in water absorbs with its most prominent peak at 3.72 eV, where its cross-section for each volume is 36 μm² per μm³ and ε is 0.40 + 8.1i for the polarisation that absorbs most. The sphere's plasmon needs ε₁ near −3.5 and a small ε₂.", "From 2.34 eV to 3.12 eV, ε₁ is negative for one polarisation and positive for another, and that is the widest of several such stretches. But to count as hyperbolic it has to be larger in size than ε₂ in both, and no such range is 0.05 eV wide. Within that stretch it comes nearest at 2.88 eV, where ε is −2.1 + 12i across c and 2.4 + 10i along c."]}, "run_times": {"this_property": ["r²SCAN single point with independent-particle optics (10 atoms, 384 k-points, 192-point k-mesh for the optics, 150 bands, k·p interpolation between the k-points): 2.5 min on 4 vCPUs (Intel Xeon)."]}}